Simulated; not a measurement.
{"formula": "Ba2CaF8", "space_group": "C2/m", "property": "relaxed structure and formation energy", "method": {"name": "r²SCAN", "program": "dft", "known_error": "On oxides and halides in our tests, it missed measured formation enthalpies by 0.07 eV per atom and volumes by 1% on average. Its competing phases and elements may have used one too. Put on one zero, their energies agreed within 0.13 meV per atom in nine of ten, but about one magnetic run in fifty ended in another state."}, "notes": ["The hull is built from a list of measured and predicted phases of these elements, in the same method. Most of those were relaxed by a learned potential and then loosely by DFT, which in a few left the potential's cell as it was.", "The states at the Fermi level are averaged over about 0.1 eV.", "A label such as F1 counts that element's sites, in the structure's order.", "The crystal's structure is within 0.1 Å of space group Immm.", "The formation energy is relative to bcc Ba, fcc Ca and F₂ molecules.", "Our list of phases has no other structure of this formula, so none was compared.", "r²SCAN can give a metal moments that are too large, or that the real one lacks, and can choose the wrong order."], "caution": "Some of these results are doubtful; see the notes after them.", "values": {"formation_energy_eV_per_atom": -3.371, "energy_above_hull_meV_per_atom": 77, "cohesive_energy_eV_per_atom": 4.57, "band_gap_eV": 0.0, "states_at_fermi_level_per_eV_per_atom": 0.12, "unenhanced_sommerfeld_coefficient_mJ_per_K2_per_mol_of_atoms": 0.28, "density_g_per_cm3": 4.29, "volume_Å3_per_atom": 16.42, "magnetic_order": "ferromagnetic", "kind_of_order_is_decided_in_this_method": false, "net_moment_μB_per_formula_unit": 2.0, "dimensions_of_bonding": 3, "is_polar": false, "nearest_neighbours_Å": {"F–F": 2.2, "Ca–F": 2.27, "Ba–F": 2.63}, "neighbours": {"Ba": "10 F (8 at 2.63 to 2.73 and 2 at 3.28 to 3.30 Å)", "Ca": "8 F (4 at 2.27 and 4 at 2.41 Å) [distorted CaF₈ cube]", "F1": "1 Ca at 2.27 Å and 2 Ba at 2.68 Å", "F2": "1 Ca at 2.27 Å and 2 Ba at 2.69 Å", "F3": "4 Ba (2 at 2.63 and 2 at 2.73 Å)", "F4": "1 F at 2.20 Å, 2 Ca at 2.41 Å and 2 Ba at 3.28 and 3.30 Å"}, "lowest_mixture_of_other_formulas": [{"formula": "BaF2", "space_group": "Fm-3m", "share_of_atoms": 0.545, "formation_energy_eV_per_atom": -4.183, "structure_is_from": "the Materials Project"}, {"formula": "CaF2", "space_group": "Fm-3m", "share_of_atoms": 0.273, "formation_energy_eV_per_atom": -4.245, "structure_is_from": "the Materials Project"}, {"formula": "F2", "space_group": "C2/c", "share_of_atoms": 0.182, "formation_energy_eV_per_atom": -0.048, "structure_is_from": "the Materials Project"}], "energy_above_that_mixture_meV_per_atom": 77}, "structure": {"cell": {"a": 18.562, "b": 4.295, "c": 4.681, "beta": 104.55}, "sites": [["Ba", "4i", 0.3303, 0, 0.3297], ["Ca", "2a", 0, 0, 0], ["F", "4i", 0.1083, 0, 0.3585], ["F", "4i", 0.1092, 0, 0.8649], ["F", "4i", 0.2633, 0, 0.7629], ["F", "4i", 0.4996, 0, 0.2341]], "relaxed_in": "r²SCAN", "before_relaxation": {"source": "a calculated one from the Alexandria database", "space_group": "C2/m", "cell": {"a": 18.96, "b": 4.325, "c": 4.741, "beta": 103.64}, "sites": [["Ba", "4i", 0.329, 0, 0.3221], ["Ca", "2a", 0, 0, 0], ["F", "4i", 0.1033, 0, 0.3767], ["F", "4i", 0.1117, 0, 0.8906], ["F", "4i", 0.263, 0, 0.7595], ["F", "4i", 0.4956, 0, 0.2255]]}}, "notes_on_the_results": {"notes": ["DFT reaches this structure both by itself and after a learned potential has taken the relaxation's first steps. No distortion of lower symmetry was looked for, except any that an order of spins or orbitals brings, so the crystal may be unstable against one.", "Through its 10 F, Ba shares faces with 2 Ba, edges with 5 Ba and 4 Ca, and corners with 2 Ba. Through its 8 F, Ca shares edges with 8 Ba and 2 Ca.", "The magnetic order is undecided, since the lowest states are too close to rank with confidence.", "The crystal's carriers and moments are those of holes in its anions' p bands. A functional without exact exchange spreads such holes too far, and so can a hybrid on the same symmetric structure. A real crystal would probably trap them, on single anions or in bonds between two, and not be a magnetic metal."]}, "run_times": {"relaxation_and_ground_state": ["The learned potential PET-MAD, first guess at the structure, which DFT may not use (11 atoms): 17 s on 4 vCPUs (Intel Xeon).", "r²SCAN single point, 3 runs (11 atoms): from 11 s (48 k-points, spin-polarised) to 20 s (160 k-points, light settings) on 4 vCPUs, summing to 51 s.", "r²SCAN single point, 27 runs (spin-polarised, light settings): from 8 s (11 atoms, 160 k-points) to 42 s (22 atoms, 98 k-points) on 16 vCPUs, summing to 8.1 min.", "r²SCAN relaxation, 11 runs: from 9 s (11 atoms, 80 k-points, spin-polarised, 5 steps) to 78 s (11 atoms, 243 k-points, spin-polarised, 12 steps) on 16 vCPUs (AMD EPYC), summing to 6.2 min.", "r²SCAN single point, 15 runs (spin-polarised, light settings): from 30 s (11 atoms, 160 k-points) to 1.7 min (22 atoms, 98 k-points) on 16 vCPUs, summing to 15 min.", "r²SCAN single point with band energies, 2 runs (11 atoms, 512 k-points, spin-polarised): 22 s (bands at 21 k-points) and 46 s (bands at 338 k-points) on 16 vCPUs (AMD EPYC).", "Together these used 8.1 vCPU-hours."]}}